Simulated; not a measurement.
{"formula": "Ca2Cu4SnGe3", "space_group": "P-4m2", "property": "plasma frequency and Fermi velocity", "method": {"name": "r²SCAN", "program": "The DFT code and BoltzTraP2 26.3.1", "known_error": "In our tests on 28 metals, its plasma frequencies missed the measured ones by 13% in the median and were mostly too high, most of all in the magnets Fe and FeSn, at 1.7 and 2.6 times the measured."}, "notes": ["BoltzTraP2 interpolated the bands from 720 irreducible k-points. The sums over the Fermi surface are at 300 K, without spin–orbit coupling. The plasma frequency is Drude's, unscreened. All electrons are taken to have one mean free path λ, which isn't calculated. Correlations that make electrons heavier are left out."], "structure": {"cell": {"a": 4.176, "c": 10.411}, "sites": [["Ca", "2g", 0, 0.5, 0.2331], ["Cu", "1a", 0, 0, 0], ["Cu", "1b", 0.5, 0.5, 0], ["Cu", "2g", 0, 0.5, 0.647], ["Sn", "1c", 0.5, 0.5, 0.5], ["Ge", "1d", 0, 0, 0.5], ["Ge", "2g", 0, 0.5, 0.8754]], "relaxed_in": "r²SCAN", "starting_structure": "a calculated one from the Alexandria database"}, "values": {"plasma_frequency_eV": 5.59, "rms_fermi_velocity_1e5_m_per_s": 7.85, "resistivity_times_mean_free_path_1e-16_ohm_m2": 12.7, "lowest_plasma_frequency_eV": 5.11, "highest_plasma_frequency_eV": 5.82, "resistivity_times_mean_free_path_along_best_axis_1e-16_ohm_m2": 11.6, "resistivity_times_mean_free_path_along_worst_axis_1e-16_ohm_m2": 15.7}, "ground_state": {"method": "r²SCAN", "program": "dft", "energy_above_hull_meV_per_atom": 47, "magnetic_order": "none"}, "notes_on_the_results": {"notes": ["The plasma frequency is 5.82 eV in the ab plane and 5.11 along c, with a root mean square of 5.59. On their own k-mesh, these sums have 0.35 states per eV and atom at the Fermi level.", "The resistivity times λ is 11.6 × 10⁻¹⁶ Ω m² in the ab plane and 15.7 along c, with a harmonic mean of 12.7."]}, "run_times": {"this_property": ["r²SCAN single point with band energies (10 atoms, 256 k-points, bands at 50 k-points): 25 s on 4 vCPUs (AMD EPYC).", "r²SCAN single point with band energies, 6 runs (10 atoms, 256 k-points): from 13 s (bands at 126 k-points) to 43 s (bands at 720 k-points) on 16 vCPUs (AMD EPYC), summing to 3.0 min.", "BoltzTraP2, band interpolation and Boltzmann transport, 4 runs (10 atoms, 6 bands): from 6 s (126 irreducible k-points) to 11 s (720 irreducible k-points) on 4 vCPUs (AMD EPYC), summing to 32 s.", "Together these used 51 vCPU-minutes."]}}